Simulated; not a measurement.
{"formula": "CsTe2Se", "space_group": "P-1", "property": "Bader charges", "method": {"name": "r²SCAN+rVV10, with Bader's analysis of the density", "program": "our DFT code", "known_error": "In our tests on over 100 crystals, our DFT code's and VASP's mean charges of an element differed by 0.01 e in the median, and by about 0.3 e at most, in perchlorates, where our DFT code's match a calculation with all the electrons."}, "notes": ["A Bader charge is not an oxidation state: in a salt it's usually smaller, and in an alloy it also counts how the atoms share the space.", "Our own script averages the atoms' charges, and gives any maximum of the density on a bond between two like atoms of a non-metal or metalloid to those atoms.", "The values leave out spin–orbit coupling."], "caution": "The crystal's structure or ground state is in some doubt; see the notes after the results.", "values": {"mean_charges_e": {"Cs": 0.79, "Te": -0.1, "Se": -0.58}, "mean_basin_volumes_Å3": {"Cs": 40.1, "Te": 41.2, "Se": 37.4}}, "structure": {"cell": {"a": 6.746, "b": 7.52, "c": 7.833, "alpha": 84.43, "beta": 63.43, "gamma": 65.82}, "sites": [["Cs", "2i", 0.2414, 0.1909, 0.3275], ["Te", "2i", 0.08, 0.1989, 0.8986], ["Te", "2i", 0.3373, 0.6699, 0.1672], ["Se", "2i", 0.3187, 0.3923, 0.6899]], "relaxed_in": "r²SCAN+rVV10", "starting_structure": "a calculated one from the Alexandria database"}, "ground_state": {"method": "r²SCAN+rVV10", "program": "our DFT code", "energy_above_hull_meV_per_atom": 83, "magnetic_order": "none"}, "notes_on_the_results": {"notes": ["The remaining notes are on the crystal's structure and ground state.", "The crystal's relaxation moved far from the starting structure.", "In r²SCAN+rVV10, a gap as narrow as this crystal's is often half the real one, or less."]}, "run_times": {"this_property": ["Our DFT code, r²SCAN+rVV10 single point with Bader charges (8 atoms, 144 k-points): 8 s on 16 vCPUs (AMD EPYC)."]}}